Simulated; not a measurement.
{"formula": "CoNi5Zn4", "space_group": "P4/mmm", "property": "Bader charges", "method": {"name": "r²SCAN, with Bader's analysis of the density", "program": "our DFT code", "known_error": "In our tests on over 100 crystals, our DFT code's and VASP's mean charges of an element differed by 0.01 e in the median, and by about 0.3 e at most, in perchlorates, where our DFT code's match a calculation with all the electrons."}, "notes": ["A Bader charge is not an oxidation state: in a salt it's usually smaller, and in an alloy it also counts how the atoms share the space.", "Our own script averages the atoms' charges, and gives any maximum of the density on a bond between two like atoms of a non-metal or metalloid to those atoms.", "Electrons between the atoms, as in an electride, count as an atom's unless the density has a maximum there.", "The remaining notes are on the crystal's structure and ground state.", "r²SCAN puts the magnetic metals Cr, Fe and Co too low in energy beside many of their compounds, so one that has been made can seem unstable, most of all where that element is among its competing phases.", "r²SCAN can give a metal moments that are too large, or that the real one lacks, and can choose the wrong order."], "caution": "The crystal's structure or ground state is in some doubt; see the notes after the results.", "values": {"mean_charges_e": {"Co": 0.19, "Ni": -0.21, "Zn": 0.22}, "mean_basin_volumes_Å3": {"Co": 10.7, "Ni": 11.8, "Zn": 11.1}}, "structure": {"cell": {"a": 2.618, "c": 16.633}, "sites": [["Co", "1a", 0, 0, 0], ["Ni", "1d", 0.5, 0.5, 0.5], ["Ni", "2h", 0.5, 0.5, 0.0958], ["Ni", "2h", 0.5, 0.5, 0.2995], ["Zn", "2g", 0, 0, 0.1991], ["Zn", "2g", 0, 0, 0.3998]], "relaxed_in": "r²SCAN", "starting_structure": "a calculated one from the Alexandria database"}, "ground_state": {"method": "r²SCAN", "program": "our DFT code", "energy_above_hull_meV_per_atom": 28, "magnetic_order": "ferromagnetic", "kind_of_order_is_decided_in_this_method": false}, "notes_on_the_results": {"notes": ["The remaining notes are on the crystal's structure and ground state.", "The magnetic order is undecided, since the lowest states are too close to rank with confidence."]}, "run_times": {"this_property": ["Our DFT code, r²SCAN single point with Bader charges (10 atoms, 784 k-points, spin-polarised): 2.9 min on 4 vCPUs (AMD EPYC)."]}}